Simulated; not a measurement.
{"formula": "Al8SbAs7", "space_group": "F-43m", "property": "surface energy and band edges", "of": {"face": "(1 1 0)", "terminations": ["Al4As4, with Al4SbAs3 at 2.03 Å beneath it as cut", "Al4SbAs3, with Al4As4 at 2.03 Å beneath it as cut"]}, "method": {"name": "r²SCAN on a slab, with HSE06 for the band edges that are marked so", "program": "dft", "known_error": "In our tests on ten faces, ionisation energies were on average 0.4 eV off in HSE06 and 0.8 in r²SCAN, and up to 1.1 and 1.7 too low (MgO), and seven faces' affinities 0.3 and 0.4 eV off on average, and up to 0.9 and 1.2; the surface energy is untested."}, "notes": ["The band edges are the crystal's own, and leave out the face's states in the gap, which either side may hold.", "The cut breaks 7.5 Al–As (2.46 to 2.49 Å) and 1.1 Al–Sb (2.59 Å) bonds per nm², for the two new faces together.", "The slab's two sides differ, so its energy and stress are their means, and any pair of numbers is in the order of the terminations.", "The slab is bare and stoichiometric. A learned potential (PET-OMat) chose its cut and starting positions, from which r²SCAN relaxed it, with its middle held. A reconstruction may have been missed.", "The remaining notes are on the crystal's structure and ground state.", "The gap in r²SCAN is typically 20 to 30% too narrow, by our tests.", "With spin–orbit coupling a gap in r²SCAN is usually too narrow, so it needn't be nearer the real one than the gap without."], "values": {"mean_surface_energy_J_per_m2": 0.79, "ionisation_energy_eV": [5.35, 5.42], "electron_affinity_eV": [3.97, 4.03], "ionisation_energy_hse06_eV": [5.53, 5.6], "electron_affinity_hse06_eV": [3.88, 3.95], "empty_surface_states_below_conduction_bottom_eV": 0.26, "mean_tensile_surface_stress_averaged_over_directions_N_per_m": 0.6, "outer_atoms_move_out_from_slab_middle_A": [{"Al": {"least": -0.53, "greatest": -0.38}, "As": 0.17}, {"Al": -0.51, "Sb": 0.52, "As": {"least": 0.09, "greatest": 0.22}}]}, "structure": {"cell": {"a": 11.485}, "sites": [["Al", "16e", 0.13, 0.13, 0.13], ["Al", "16e", 0.6246, 0.6246, 0.6246], ["Sb", "4a", 0, 0, 0], ["As", "4b", 0.5, 0.5, 0.5], ["As", "24g", 0.5004, 0.25, 0.25]], "relaxed_in": "r²SCAN", "starting_structure": "an ordered model of a disordered alloy, made by putting other elements into a structure from the Materials Project or the Crystallography Open Database and relaxing it with the learned potential PET-OMat", "slab": {"atoms": 80, "thickness_A": 20.3, "surface_cell": {"a": 8.12, "b": 11.48, "gamma": 90.0}}}, "ground_state": {"method": "r²SCAN", "program": "dft", "energy_above_hull_meV_per_atom": 20, "magnetic_order": "none"}, "notes_on_the_results": {"notes": ["The values leave out spin–orbit coupling, which takes the crystal's gap from 1.38 to 1.26 eV, and can move both band edges."]}, "run_times": {"this_property": ["The learned potential PET-OMat, first guess at the structure, which DFT may not use (16 atoms): 8 s on 4 vCPUs (AMD EPYC).", "The learned potential PET-OMat, screening and relaxations of candidate slabs, 4 runs (at most 128 atoms): from 61 s (1 face) to 4.2 min (7 faces) on 16 vCPUs, summing to 8.9 min.", "r²SCAN single point, 20 runs: from 14 s (48 atoms, 9 k-points, cell with vacuum) to 8.8 min (160 atoms, 16 k-points, cell with vacuum) on 16 vCPUs (AMD EPYC), summing to 39 min.", "r²SCAN single point, 4 runs: from 14 s (16 atoms, 36 k-points) to 36 s (16 atoms, 90 k-points) on 4 vCPUs (AMD EPYC), summing to 93 s.", "r²SCAN relaxation in a fixed cell, 4 runs (4 k-points, cell with vacuum): from 19 s (32 atoms, 6 steps) to 49 s (80 atoms, 5 steps) on 16 vCPUs (AMD EPYC), summing to 2.0 min.", "r²SCAN single point with band energies, 2 runs (cell with vacuum): 46 s (48 atoms, 9 k-points, bands at 16 k-points) and 1.7 min (80 atoms, 6 k-points, bands at 14 k-points) on 16 vCPUs (AMD EPYC).", "r²SCAN single point with band energies, 2 runs (16 atoms, bands at 1 k-point): 8 s (3×3×3 k-mesh) and 12 s (4×4×4 k-mesh) on 4 vCPUs (AMD EPYC).", "HSE06 single point (16 atoms, 4×4×4 k-mesh): 20 s on 16 vCPUs (AMD EPYC).", "HSE06 single point, 2 runs (4 k-points, cell with vacuum): 3.5 min (32 atoms) and 17 min (48 atoms) on 16 vCPUs (AMD EPYC).", "Together these used 20 vCPU-hours.", "These runs were for 6 cuts of its faces together."]}}